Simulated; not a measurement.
{"formula": "KNpSnCl6", "space_group": "P-31c", "property": "refractive index and optical absorption", "method": {"name": "r²SCAN+rVV10 by independent particles, moved to HSE06's gap, without excitons, local fields, phonons or spin–orbit coupling", "program": "dft", "known_error": "We have no test on magnets, and in our tests on 54 other crystals with direct gaps over 1.2 eV, it missed the refractive index measured below the gap by 3% on average."}, "notes": ["Spin–orbit coupling, which is left out, splits a partly filled f shell, and may change the gap and this spectrum markedly.", "The onsets share the error of HSE06's gap. We have no test on such magnets, and in our tests on four magnetic dioxides of actinides HSE06 missed the measured gap by 0.3 eV on average.", "Coordinates of k are in the reciprocal axes of the conventional cell.", "The remaining notes are on the crystal's structure and ground state.", "A partly filled 5f shell has several states in r²SCAN, and a calculation can end in one that is up to 0.1 eV per atom above the lowest, with another gap and another ranking of the magnetic orders.", "The ground state's moments on neptunium are the spins alone, without the orbital moments that spin–orbit coupling brings. The real moments on neptunium, and their order, may be quite different, or they may vanish.", "r²SCAN puts the filled 5f levels of neptunium too high and the empty ones too low, so the real gap may be much wider than r²SCAN's, as it was by 1.5 to 2 eV in our tests of three dioxides.", "With spin–orbit coupling a gap in r²SCAN+rVV10 is usually too narrow, so it needn't be nearer the real one than the gap without.", "r²SCAN+rVV10 can choose the wrong magnetic order, or give one to a crystal that really has none."], "caution": "Some of these results are doubtful; see the notes after them.", "structure": {"cell": {"a": 7.331, "c": 12.502}, "sites": [["K", "2b", 0, 0, 0], ["Np", "2c", "1/3", "2/3", 0.25], ["Sn", "2d", "2/3", "1/3", 0.25], ["Cl", "12i", 0.0089, 0.3658, 0.1293]], "relaxed_in": "r²SCAN+rVV10", "starting_structure": "a calculated one from the Alexandria database"}, "values": {"refractive_index_at_long_wavelengths": 1.75, "electronic_permittivity": 3.06, "refractive_index_at_589_nm": 1.78, "refractive_index_at_589_nm_by_polarisation": {"across c": 1.81, "along c": 1.74}, "birefringence_at_long_wavelengths": 0.072, "birefringence_at_589_nm": 0.082, "abbe_number": 32, "onset_of_direct_absorption_at_1_per_μm_eV": 4.74, "onset_above_band_gap_eV": 0.98, "onset_of_direct_absorption_at_10_per_μm_eV": 5.03, "direct_absorption_at_589_nm_per_μm": 0, "efficiency_of_an_ideal_solar_cell_0.5_μm_thick_by_direct_absorption_percent": 0.0}, "ground_state": {"method": "r²SCAN+rVV10", "program": "dft", "energy_above_hull_meV_per_atom": 84, "magnetic_order": "ferromagnetic", "kind_of_order_is_decided_in_this_method": false}, "notes_on_the_results": {"notes": ["Every transition is moved up by 1.88 eV, which makes the least direct gap 3.77 eV, as in HSE06. That is also its band gap, to within 0.02 eV.", "The transition across r²SCAN+rVV10's least direct gap, at a point near k = (0.47, −0.23, 0.17), is forbidden or nearly so: its Kane energy 2|p|²/m is under 0.01 eV. The first transition at that point whose mean Kane energy is 1 eV or more lies 2.70 eV higher.", "Direct absorption that is under 1 per μm, but can still matter in a thick piece, begins at the least direct gap of 3.77 eV.", "Some polarisation reaches 1 per μm at 4.72 eV, and at 4.84 eV all of them do, a spread of 0.12 eV. By axis, it is first reached at 4.73 eV across c and 4.82 eV along c.", "Up to 11 eV, the mean ε₂, smoothed by 0.1 eV, has peaks of 1.1 at 5.2 eV, 6.4 at 6.7 eV, 1.0 at 7.2 eV and 5.6 at 8.6 eV.", "The shift exceeds the gap that it corrects, so the strength of the absorption near the edge is uncertain. Where that absorption is strong, the index is uncertain too, even at long wavelengths. In a magnet one shift for all transitions is crude, and those within an ion's own shell, which colour many such crystals, are missing. Its magnetic order, with its orbitals, has less symmetry than the given structure, and so adds to any difference between polarisations. Domains, or warmth, would average that part out. With Np, spin–orbit coupling could lower the edge by anything from almost nothing to about 1.2 eV, and no value from this spectrum is corrected for that. If p, d or f levels of Np form a band edge, spin–orbit coupling mixes them, which can brighten a weak or forbidden transition, though not one that parity forbids, and can shrink the spread between polarisations. r²SCAN+rVV10 misplaces the f levels of Np, so the transitions from or to them are unreliable.", "The order of its spins splits polarisations that the given structure makes alike, so the spread of the onsets is unsure, and the birefringence may owe something to that order.", "The remaining notes are on the crystal's structure and ground state.", "The magnetic order is undecided, since the lowest states are too close to rank with confidence.", "A distortion to a lower symmetry strains the crystal by up to 0.7% and shifts atoms by up to 0.04 Å, which is averaged out in the structure that is given."]}, "run_times": {"this_property": ["HSE06 single point with band energies, 2 runs (18 atoms, 18 k-points, bands at 7 k-points, spin-polarised): 5.0 to 12 min each on 32 vCPUs (Intel Xeon).", "PBEsol+U single point, 3 runs (18 atoms, 4 k-points, spin-polarised): 12 to 63 s each on 4 vCPUs (Intel Xeon), summing to 96 s.", "PBEsol+U search for the lowest filling of the orbitals (18 atoms, 4 k-points, spin-polarised, light settings): 2.1 min on 4 vCPUs (AMD EPYC).", "r²SCAN+rVV10 single point with independent-particle optics, 2 runs (18 atoms, 60 k-points, spin-polarised): 1.9 min (1 k-point for the optics, 60 empty bands) and 18 min (125 empty bands, k·p interpolation between the k-points) on 16 vCPUs (Intel Xeon).", "Together these used 15 vCPU-hours."]}}